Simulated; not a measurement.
{"series": "A free film of a compound in the phase rutile (P4₂/mnm) with (100) faces, 3 layers of cations thick, at its crystal's own lattice, bare", "what_changes": "the compound", "about": "These values are gathered from the members' own records, and the series may have further members that aren't given here. A pair of members is compared in the methods that have both. The methods disagree on it if two put it in opposite orders, each by more than any stated margin, and it's otherwise too close to tell if one is within that margin. Signs are counted likewise. A percentage is null where the mean size is within the margin. Agreement between methods doesn't show that they're right.", "quantities": [{"quantity": "the mean surface energy of its two faces, in J/m²", "methods_and_checks": ["Single points, in VASP unless another code is named, on r²SCAN+rVV10 structures that the learned potential PET-MAD searched, at 0 K with static nuclei. One-shot HSE06 is HSE06's energy and levels on r²SCAN+rVV10's orbitals, without self-consistency. r²SCAN+rVV10's bare surface energies, as means over Wulff shapes, against 17 measured on oxides, nearly all by calorimetry on powders: 28% off on average (our mark is 25%), and 7 are too large in size; the changes between them are 79% off (mark 50%), and 37 of 49 go the right way. This missed our marks. The measurements disagree too: monoclinic ZrO2 has 3.45 J/m² by its heat of solution (Radha et al., 2009), and 1.93 by that of adsorbing water (Drazin and Castro, 2015). r²SCAN+rVV10's shifts of the outer atoms, against 18 from diffraction on TiO2, Al2O3, MgO and ZnO: 64% off on average (our mark is 40%), and 12 are too large in size; 16 of 18 have the right sign. This missed our marks. A search with twice the effort, from another seed, found a lower form, by over 0.02 J/m², in 0 of 40 bare films that keep their phase. The largest gain was 0.00 J/m², or 0% of their mean surface energy. The records give the forms so found, but a film with no such start may have missed as much."], "members": [{"member": "TiO2", "r²SCAN+rVV10": 1.261, "r²SCAN": 1.033, "PBEsol": 0.925, "LDA": 1.178, "one-shot HSE06": 0.878, "HSE06": 0.886}, {"member": "SnO2", "r²SCAN+rVV10": 1.672, "r²SCAN": 1.453, "PBEsol": 1.269, "LDA": 1.534, "one-shot HSE06": 1.342, "HSE06": 1.325}], "agreement": {"margin": 0.02, "all methods": {"on_each_member's_sign": {"agree": 2, "disagree": 0}, "on_each_pair's_order": {"agree": 1, "disagree": 0}}, "r²SCAN against r²SCAN+rVV10": {"on_each_member's_sign": {"agree": 2, "disagree": 0}, "on_each_pair's_order": {"agree": 1, "disagree": 0}, "mean_difference": -0.223, "mean_absolute_difference_as_percent_of_the_mean_size": 15.2, "mean_absolute_difference_in_changes_between_members_as_percent_of_their_mean_size": 2.2}, "PBEsol against r²SCAN+rVV10": {"on_each_member's_sign": {"agree": 2, "disagree": 0}, "on_each_pair's_order": {"agree": 1, "disagree": 0}, "mean_difference": -0.369, "mean_absolute_difference_as_percent_of_the_mean_size": 25.2, "mean_absolute_difference_in_changes_between_members_as_percent_of_their_mean_size": 16.3}, "LDA against r²SCAN+rVV10": {"on_each_member's_sign": {"agree": 2, "disagree": 0}, "on_each_pair's_order": {"agree": 1, "disagree": 0}, "mean_difference": -0.11, "mean_absolute_difference_as_percent_of_the_mean_size": 7.5, "mean_absolute_difference_in_changes_between_members_as_percent_of_their_mean_size": 13.4}, "one-shot HSE06 against r²SCAN+rVV10": {"on_each_member's_sign": {"agree": 2, "disagree": 0}, "on_each_pair's_order": {"agree": 1, "disagree": 0}, "mean_difference": -0.356, "mean_absolute_difference_as_percent_of_the_mean_size": 24.3, "mean_absolute_difference_in_changes_between_members_as_percent_of_their_mean_size": 12.9}, "HSE06 against r²SCAN+rVV10": {"on_each_member's_sign": {"agree": 2, "disagree": 0}, "on_each_pair's_order": {"agree": 1, "disagree": 0}, "mean_difference": -0.361, "mean_absolute_difference_as_percent_of_the_mean_size": 24.6, "mean_absolute_difference_in_changes_between_members_as_percent_of_their_mean_size": 6.8}}}, {"quantity": "the film's energy over the compound's usual crystal, in meV per cation", "methods_and_checks": ["Single points, in VASP unless another code is named, on r²SCAN+rVV10 structures that the learned potential PET-MAD searched, at 0 K with static nuclei. One-shot HSE06 is HSE06's energy and levels on r²SCAN+rVV10's orbitals, without self-consistency. r²SCAN+rVV10's bare surface energies, as means over Wulff shapes, against 17 measured on oxides, nearly all by calorimetry on powders: 28% off on average (our mark is 25%), and 7 are too large in size; the changes between them are 79% off (mark 50%), and 37 of 49 go the right way. This missed our marks. The measurements disagree too: monoclinic ZrO2 has 3.45 J/m² by its heat of solution (Radha et al., 2009), and 1.93 by that of adsorbing water (Drazin and Castro, 2015). r²SCAN+rVV10's shifts of the outer atoms, against 18 from diffraction on TiO2, Al2O3, MgO and ZnO: 64% off on average (our mark is 40%), and 12 are too large in size; 16 of 18 have the right sign. This missed our marks. A search with twice the effort, from another seed, found a lower form, by over 0.02 J/m², in 0 of 40 bare films that keep their phase. The largest gain was 0.00 J/m², or 0% of their mean surface energy. The records give the forms so found, but a film with no such start may have missed as much."], "members": [{"member": "TiO2", "r²SCAN+rVV10": 709.8, "r²SCAN": 581.6, "PBEsol": 520.6, "LDA": 663.2, "one-shot HSE06": 494.2, "HSE06": 498.6}, {"member": "SnO2", "r²SCAN+rVV10": 1057.1, "r²SCAN": 918.6, "PBEsol": 802.1, "LDA": 969.9, "one-shot HSE06": 848.7, "HSE06": 838.0}], "agreement": {"margin": 3.0, "all methods": {"on_each_member's_sign": {"agree": 2, "disagree": 0}, "on_each_pair's_order": {"agree": 1, "disagree": 0}}, "r²SCAN against r²SCAN+rVV10": {"on_each_member's_sign": {"agree": 2, "disagree": 0}, "on_each_pair's_order": {"agree": 1, "disagree": 0}, "mean_difference": -133.0, "mean_absolute_difference_as_percent_of_the_mean_size": 15.1, "mean_absolute_difference_in_changes_between_members_as_percent_of_their_mean_size": 3.0}, "PBEsol against r²SCAN+rVV10": {"on_each_member's_sign": {"agree": 2, "disagree": 0}, "on_each_pair's_order": {"agree": 1, "disagree": 0}, "mean_difference": -222.0, "mean_absolute_difference_as_percent_of_the_mean_size": 25.1, "mean_absolute_difference_in_changes_between_members_as_percent_of_their_mean_size": 18.9}, "LDA against r²SCAN+rVV10": {"on_each_member's_sign": {"agree": 2, "disagree": 0}, "on_each_pair's_order": {"agree": 1, "disagree": 0}, "mean_difference": -66.9, "mean_absolute_difference_as_percent_of_the_mean_size": 7.6, "mean_absolute_difference_in_changes_between_members_as_percent_of_their_mean_size": 11.7}, "one-shot HSE06 against r²SCAN+rVV10": {"on_each_member's_sign": {"agree": 2, "disagree": 0}, "on_each_pair's_order": {"agree": 1, "disagree": 0}, "mean_difference": -212.0, "mean_absolute_difference_as_percent_of_the_mean_size": 24.0, "mean_absolute_difference_in_changes_between_members_as_percent_of_their_mean_size": 2.1}, "HSE06 against r²SCAN+rVV10": {"on_each_member's_sign": {"agree": 2, "disagree": 0}, "on_each_pair's_order": {"agree": 1, "disagree": 0}, "mean_difference": -215.0, "mean_absolute_difference_as_percent_of_the_mean_size": 24.4, "mean_absolute_difference_in_changes_between_members_as_percent_of_their_mean_size": 2.3}}}, {"quantity": "the film's gap, in eV", "methods_and_checks": ["Single points, in VASP unless another code is named, on r²SCAN+rVV10 structures that the learned potential PET-MAD searched, at 0 K with static nuclei. One-shot HSE06 is HSE06's energy and levels on r²SCAN+rVV10's orbitals, without self-consistency. The crystals' ionisation energies in HSE06, one-shot or self-consistent, against 9 from photoemission on oxides and GaN: 7% off on average (our mark is 10%), and 3 are too large in size; the changes between them are 71% off (mark 50%), and 24 of 27 go the right way. This missed our marks. A search with twice the effort, from another seed, found a lower form, by over 0.02 J/m², in 0 of 40 bare films that keep their phase. The largest gain was 0.00 J/m², or 0% of their mean surface energy. The records give the forms so found, but a film with no such start may have missed as much. One-shot gaps are wider than self-consistent ones by 10% in TiO2, 32% in CeO2, and within 5% of them in our other compounds that had both."], "members": [{"member": "TiO2", "r²SCAN+rVV10": 2.55, "one-shot HSE06": 4.18, "HSE06": 3.77}, {"member": "SnO2", "r²SCAN+rVV10": 2.14, "one-shot HSE06": 3.08, "HSE06": 3.07}], "agreement": {"margin": 0.05, "all methods": {"on_each_member's_sign": {"agree": 2, "disagree": 0}, "on_each_pair's_order": {"agree": 1, "disagree": 0}}, "one-shot HSE06 against r²SCAN+rVV10": {"on_each_member's_sign": {"agree": 2, "disagree": 0}, "on_each_pair's_order": {"agree": 1, "disagree": 0}, "mean_difference": 1.28, "mean_absolute_difference_as_percent_of_the_mean_size": 54.8, "mean_absolute_difference_in_changes_between_members_as_percent_of_their_mean_size": 168.3}, "HSE06 against r²SCAN+rVV10": {"on_each_member's_sign": {"agree": 2, "disagree": 0}, "on_each_pair's_order": {"agree": 1, "disagree": 0}, "mean_difference": 1.07, "mean_absolute_difference_as_percent_of_the_mean_size": 45.8, "mean_absolute_difference_in_changes_between_members_as_percent_of_their_mean_size": 70.7}}}, {"quantity": "the crystal's ionisation energy through the film's faces, as their mean, in eV", "methods_and_checks": ["Single points, in VASP unless another code is named, on r²SCAN+rVV10 structures that the learned potential PET-MAD searched, at 0 K with static nuclei. One-shot HSE06 is HSE06's energy and levels on r²SCAN+rVV10's orbitals, without self-consistency. The crystals' ionisation energies in HSE06, one-shot or self-consistent, against 9 from photoemission on oxides and GaN: 7% off on average (our mark is 10%), and 3 are too large in size; the changes between them are 71% off (mark 50%), and 24 of 27 go the right way. This missed our marks. A search with twice the effort, from another seed, found a lower form, by over 0.02 J/m², in 0 of 40 bare films that keep their phase. The largest gain was 0.00 J/m², or 0% of their mean surface energy. The records give the forms so found, but a film with no such start may have missed as much. One-shot gaps are wider than self-consistent ones by 10% in TiO2, 32% in CeO2, and within 5% of them in our other compounds that had both."], "members": [{"member": "TiO2", "r²SCAN+rVV10": 7.79, "one-shot HSE06": 8.48, "HSE06": 8.53}, {"member": "SnO2", "r²SCAN+rVV10": 8.28, "one-shot HSE06": 9.15, "HSE06": 9.17}], "agreement": {"margin": 0.05, "all methods": {"on_each_member's_sign": {"agree": 2, "disagree": 0}, "on_each_pair's_order": {"agree": 1, "disagree": 0}}, "one-shot HSE06 against r²SCAN+rVV10": {"on_each_member's_sign": {"agree": 2, "disagree": 0}, "on_each_pair's_order": {"agree": 1, "disagree": 0}, "mean_difference": 0.78, "mean_absolute_difference_as_percent_of_the_mean_size": 9.7, "mean_absolute_difference_in_changes_between_members_as_percent_of_their_mean_size": 36.7}, "HSE06 against r²SCAN+rVV10": {"on_each_member's_sign": {"agree": 2, "disagree": 0}, "on_each_pair's_order": {"agree": 1, "disagree": 0}, "mean_difference": 0.815, "mean_absolute_difference_as_percent_of_the_mean_size": 10.1, "mean_absolute_difference_in_changes_between_members_as_percent_of_their_mean_size": 30.6}}}, {"quantity": "the mean surface stress, in N/m", "methods_and_checks": ["Single points, in VASP unless another code is named, on r²SCAN+rVV10 structures that the learned potential PET-MAD searched, at 0 K with static nuclei. One-shot HSE06 is HSE06's energy and levels on r²SCAN+rVV10's orbitals, without self-consistency. It hasn't been checked against measurements. A search with twice the effort, from another seed, found a lower form, by over 0.02 J/m², in 0 of 40 bare films that keep their phase. The largest gain was 0.00 J/m², or 0% of their mean surface energy. The records give the forms so found, but a film with no such start may have missed as much."], "members": [{"member": "TiO2", "r²SCAN+rVV10": 0.7}, {"member": "SnO2", "r²SCAN+rVV10": 2.23}]}]}